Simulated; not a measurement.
{"formula": "SnSbAs2", "space_group": "Cm", "property": "Bader charges", "method": {"name": "r²SCAN+rVV10, with Bader's analysis of the density", "program": "our DFT code", "known_error": "In our tests on over 100 crystals, our DFT code's and VASP's mean charges of an element differed by 0.01 e in the median, and by about 0.3 e at most, in perchlorates, where our DFT code's match a calculation with all the electrons."}, "notes": ["Sites are numbered by element in the order of the structure's list, and are given only where an element's atoms differ by 0.05 e or more.", "A Bader charge is not an oxidation state: in a salt it's usually smaller, and in an alloy it also counts how the atoms share the space.", "Our own script averages the atoms' charges, and gives any maximum of the density on a bond between two like atoms of a non-metal or metalloid to those atoms.", "Electrons between the atoms, as in an electride, count as an atom's unless the density has a maximum there.", "The values leave out spin–orbit coupling."], "structure": {"cell": {"a": 7.363, "b": 4.029, "c": 7.185, "beta": 112.33}, "sites": [["Sn", "2a", 0, 0, 0], ["Sb", "2a", 0.4985, 0, 0.496], ["As", "2a", 0.2881, 0, 0.7287], ["As", "2a", 0.7768, 0, 0.2245]], "relaxed_in": "r²SCAN+rVV10", "starting_structure": "a calculated one from the Alexandria database"}, "values": {"mean_charges_e": {"Sn": 0.67, "Sb": 0.5, "As": -0.59}, "charges_of_unlike_sites_e": {"As1": -0.56, "As2": -0.62}, "mean_basin_volumes_Å3": {"Sn": 22.9, "Sb": 25.0, "As": 25.3}}, "ground_state": {"method": "r²SCAN+rVV10", "program": "our DFT code", "energy_above_hull_meV_per_atom": 30, "magnetic_order": "none"}, "run_times": {"this_property": ["Our DFT code, r²SCAN+rVV10 single point with Bader charges (4 atoms, 2,268 k-points): 23 s on 16 vCPUs (AMD EPYC)."]}}